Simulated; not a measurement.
{"material": "amorphous Sn₃₉Ga₃₇In₂₄ oxide", "nominal_atomic_percent": {"Ga": 13.73, "In": 8.91, "O": 62.89, "Sn": 14.47}, "how_its_cells_were_made": "The learned potential PET-MAD-S 1.6 cooled 6 melts of about 98 atoms (starting temperature 3200 to 4300 K) at 71 to 94 K/ps, with its pressure corrected to DFT's, to 45% of their starting temperature, and then to 300 K in a few ps. VASP, in r²SCAN+rVV10 without spin, then relaxed each glass's atoms and volume at 0 K. Springs kept the hot anions from pairing. So fast a quench leaves more disorder than a real glass has, and the composition may really crystallise or unmix.", "cell": "Number 6 of 6. One cell's values scatter about the glass's.", "atoms_in_the_cell": {"Ga": 13, "In": 9, "O": 61, "Sn": 14}, "structure": {"method": "A learned potential's quench, last relaxed in r²SCAN+rVV10 by our DFT code.", "cubic_cell_side_angstrom": 10.504, "positions_angstrom": {"Ga": [[3.2, 5.81, 9.04], [0.91, 5.76, 5.75], [5.75, 3.28, 0.29], [7.24, 3.37, 8.44], [0.16, 5.35, 1.15], [6.23, 4.47, 3.74], [4.13, 8.59, 2.83], [0.83, 7.72, 8.07], [7.97, 5.02, 0.76], [3.95, 8.82, 8.69], [9.62, 1.41, 7.19], [9.24, 3.12, 3.37], [4.14, 0.23, 0.49]], "In": [[7.5, 7.68, 3.62], [4.29, 1.4, 8.07], [2.94, 5.4, 3.41], [9.29, 1.84, 0.36], [1.32, 0.33, 9.37], [1.16, 0.77, 2.79], [7.0, 1.68, 5.45], [2.53, 3.38, 0.32], [7.19, 10.3, 8.61]], "O": [[9.02, 0.95, 5.38], [1.07, 5.97, 2.6], [0.04, 3.21, 6.73], [5.41, 1.74, 1.31], [6.19, 4.45, 1.84], [7.22, 6.82, 1.52], [4.22, 4.63, 0.06], [7.84, 0.25, 0.08], [0.61, 8.69, 6.53], [7.45, 8.27, 9.39], [5.12, 10.34, 9.33], [6.65, 5.47, 9.85], [2.28, 4.49, 5.36], [3.04, 1.57, 9.9], [5.57, 2.77, 9.03], [5.26, 2.98, 4.51], [8.05, 9.19, 2.22], [7.34, 5.79, 4.32], [9.2, 4.48, 2.09], [8.45, 1.7, 2.33], [2.93, 10.17, 7.69], [5.19, 9.55, 1.56], [7.64, 6.73, 6.93], [0.98, 0.93, 6.6], [9.46, 7.82, 4.47], [5.32, 8.39, 7.39], [0.49, 0.7, 0.85], [4.72, 7.28, 9.74], [2.26, 8.66, 2.4], [7.86, 3.37, 4.55], [6.51, 3.98, 6.7], [7.8, 1.77, 7.69], [10.35, 1.85, 8.95], [4.71, 5.41, 4.55], [3.14, 3.47, 2.42], [2.2, 4.21, 8.77], [4.58, 5.59, 7.73], [3.12, 0.7, 2.03], [2.68, 1.29, 4.53], [0.39, 3.76, 0.16], [3.44, 2.7, 6.73], [5.92, 0.61, 3.75], [7.42, 9.17, 5.28], [4.0, 6.79, 2.12], [9.36, 6.2, 0.08], [0.44, 2.53, 3.76], [7.74, 3.28, 10.4], [1.81, 6.21, 0.01], [9.92, 5.11, 5.0], [5.67, 0.5, 6.61], [1.91, 7.01, 4.82], [0.43, 5.99, 7.55], [3.61, 9.33, 4.81], [9.08, 10.02, 7.64], [0.65, 9.82, 4.23], [2.88, 9.43, 10.27], [2.64, 7.47, 8.26], [0.37, 8.77, 9.53], [10.36, 8.18, 1.58], [5.5, 8.09, 3.95], [8.75, 4.43, 8.06]], "Sn": [[8.23, 5.06, 6.01], [4.5, 4.31, 6.21], [2.06, 9.96, 5.82], [0.2, 4.1, 8.54], [9.34, 9.46, 5.71], [4.23, 1.84, 3.22], [8.57, 8.12, 0.53], [5.47, 9.27, 5.57], [0.67, 7.83, 3.47], [1.62, 8.09, 0.55], [6.29, 6.81, 8.33], [1.56, 2.62, 5.57], [5.34, 6.2, 0.83], [6.92, 0.31, 1.95]]}}, "density": {"method": "The volume that VASP's r²SCAN+rVV10 gave after the learned potential's quench.", "known_error": "It was 4% from the measured density (root mean square) in 45 oxide glasses and dense films.", "g_per_cm3": 6.56}, "thermal_conductivity": {"method": "Calculated by the harmonic theory of Allen and Feldman, in r²SCAN+rVV10 without spin, by our plane-wave PAW DFT code. That relaxed the cell's atoms again at its volume, to 0.003 eV/Å, and found its force constants by perturbation theory, at 500 eV and Γ. They were interpolated to 4×4×4 wavevectors, with the long-ranged forces of the Born charges. A mode's diffusivity sums its couplings to the others by the heat flux, and we gave that sum's delta function a Gaussian's standard deviation of 1.1 meV, which is four spacings of the lower half of the modes. The modes have Bose–Einstein statistics, and the structure is frozen at every temperature. Anharmonicity, the long free paths of sound waves, any electrons' heat and a film's interfaces are left out.", "known_error": "It usually reads low, and it failed its check on films. For about 55 bulk oxide glasses at room temperature, it gave a median 0.8 of the measured value, and 0.65 to 1.1 for eight in ten. About a quarter of those were measured as diffusivities, which we multiplied by our own heat capacities. For 19 oxide and nitride films the median was 0.8 too, but that range was 0.5 to 1.6, and it predicted the changes between one laboratory's films no better than assuming none. In–Zn and In–Ga–Zn oxides read 0.45 to 0.75, and no oxide of Hf or Zr could be checked. Other temperatures are nearly unchecked, and the cold values can be much lower still, as Si₃N₄'s was at 100 K.", "at_300_k_w_per_m_k": 0.853, "along_x_y_and_z_at_300_k_w_per_m_k": [0.914, 0.792, 0.852], "by_temperature_w_per_m_k": {"100 K": 0.445, "150 K": 0.604, "200 K": 0.717, "250 K": 0.797, "300 K": 0.853, "400 K": 0.922, "500 K": 0.96, "600 K": 0.982}}, "dielectric_response": {"method": "Perturbation theory in r²SCAN+rVV10 by our DFT code, on a shifted 2×2×2 mesh, with the ions' part from the harmonic modes at Γ. One soft mode can dominate that part in a cell.", "known_error": "These weren't themselves checked against measurements. In 356 oxide cells both constants were a median 2% above those of a method in VASP, whose static constant erred by about 25% against measured oxides. That one was 1.6 to 1.8 times too high for five of nine films with much La or Zr, and only 0.4 to 0.6 of the four highest measured constants, those of Nb₂O₅, SrTa₂O₆, LaLuO₃ and a bismuth borate.", "electronic_dielectric_constant": 4.29, "static_dielectric_constant": 15.5, "mean_born_charges_e": {"Ga": 3.14, "In": 3.39, "O": -2.11, "Sn": 4.1}}, "run_times": ["r²SCAN+rVV10 relaxation, perturbation theory with a field and Allen–Feldman sums in our DFT code (97 atoms): 587 s on 16 vCPUs (AMD EPYC)."]}